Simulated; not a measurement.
{"formula": "Sr2Sb2O7", "space_group": "Imma", "property": "Seebeck coefficient against doping and temperature", "of": {"carriers": "electrons"}, "method": {"name": "Boltzmann equation at a constant relaxation time, on r²SCAN's bands with spin–orbit coupling", "program": "The DFT code and BoltzTraP2 26.3.1"}, "notes": ["BoltzTraP2 interpolated the bands from 130 k-points that symmetry leaves distinct, and misses further points near the edges by about 1 meV.", "Each mass is that of one parabolic band with as many electrons and the same conductivity or Seebeck coefficient.", "The values without an axis are for grains of all orientations side by side.", "While one sign of carrier conducts, the coefficient depends on how the relaxation time changes with energy, and not on its length. The second set of values has scattering in proportion to the density of states, which in doped crystals missed measurements by more, nearly always falling short, and sometimes had the wrong sign.", "The highest power factor is sought among the dopings of 10¹⁷ to 10²¹ per cm³ that give the coefficient the carriers' own sign, and leave the Fermi level within 0.5 eV of the gap.", "Doping only moves the Fermi level in the static crystal's bands, which is crude at 10²¹ per cm³. Phonon drag and polarons are left out, and whether the crystal can be so doped or so heated isn't calculated.", "The remaining notes are on the crystal's structure and ground state.", "The gap in r²SCAN is typically 20 to 30% too narrow, by our tests."], "caution": "Some of these results are doubtful; see the notes after them.", "structure": {"cell": {"a": 7.483, "b": 10.4, "c": 7.713}, "sites": [["Sr", "4a", 0, 0, 0], ["Sr", "4c", 0.25, 0.25, 0.25], ["Sb", "4b", 0, 0, 0.5], ["Sb", "4d", 0.25, 0.25, 0.75], ["O", "4e", 0, 0.25, 0.8467], ["O", "8h", 0, 0.0913, 0.2819], ["O", "16j", 0.203, 0.1188, 0.5695]], "relaxed_in": "r²SCAN", "starting_structure": "a calculated one from the Materials Project"}, "values": {"net_doping_per_cm3": [1e+18, 1e+19, 1e+20, 1e+21], "seebeck_coefficient_microvolt_per_K": {"300 K": [-354, -169, -48, null], "600 K": [-444, -251, -92, null], "900 K": [-498, -302, -129, null]}, "seebeck_coefficient_with_scattering_by_density_of_states_microvolt_per_K": {"300 K": [-304, -129, -28, null], "600 K": [-394, -204, -58, null], "900 K": [-446, -252, -87, null]}, "seebeck_coefficient_by_axis_microvolt_per_K": {"a": {"300 K": [-354, -169, -49, null], "600 K": [-445, -252, -93, null], "900 K": [-500, -304, -130, null]}, "b": {"300 K": [-354, -169, -48, null], "600 K": [-444, -251, -92, null], "900 K": [-499, -303, -129, null]}, "c": {"300 K": [-353, -168, -47, null], "600 K": [-443, -249, -90, null], "900 K": [-496, -300, -126, null]}}, "conductivity_over_relaxation_time_1e18_per_ohm_m_s": {"300 K": [0.082, 0.81, 7.5, null], "600 K": [0.079, 0.79, 7.4, null], "900 K": [0.076, 0.76, 7.2, null]}, "conductivity_over_relaxation_time_by_axis_1e18_per_ohm_m_s": {"a": {"300 K": [0.08, 0.79, 7.4, null], "600 K": [0.078, 0.77, 7.3, null], "900 K": [0.076, 0.75, 7.2, null]}, "b": {"300 K": [0.087, 0.86, 8.0, null], "600 K": [0.084, 0.84, 7.9, null], "900 K": [0.082, 0.81, 7.7, null]}, "c": {"300 K": [0.079, 0.78, 7.0, null], "600 K": [0.075, 0.75, 6.9, null], "900 K": [0.072, 0.72, 6.7, null]}}, "fermi_level_above_the_conduction_band_bottom_eV": {"300 K": [-0.04, 0.04, 0.22, null], "600 K": [-0.14, -0.01, 0.21, null], "900 K": [-0.25, -0.07, 0.19, null]}, "conductivity_mass_in_electron_masses": {"300 K": [0.34, 0.35, 0.38, null], "600 K": [0.36, 0.36, 0.38, null], "900 K": [0.37, 0.37, 0.39, null]}, "seebeck_mass_in_electron_masses": {"300 K": [0.34, 0.34, 0.35, null], "600 K": [0.34, 0.34, 0.35, null], "900 K": [0.35, 0.35, 0.35, null]}, "highest_power_factor_over_relaxation_time_1e10_W_per_m_K2_s": {"300 K": 2.4, "600 K": 6.6, "900 K": 12}, "doping_at_that_power_factor_per_cm3": {"300 K": 2e+19, "600 K": 5e+19, "900 K": 9e+19}, "seebeck_coefficient_at_that_power_factor_microvolt_per_K": {"300 K": -129, "600 K": -134, "900 K": -136}, "gap_of_these_bands_eV": 2.31}, "ground_state": {"method": "r²SCAN", "program": "dft", "energy_above_hull_meV_per_atom": 0, "magnetic_order": "none"}, "notes_on_the_results": {"notes": ["The bands have a gap of 2.31 eV, against a gap of 2.30 eV without spin–orbit coupling.", "Within 0.3 eV of their bottom, the conduction bands have minima at Γ (one valley).", "A null Seebeck coefficient at one doping is where the Fermi level would lie over 0.5 eV beyond the gap, which wasn't calculated."], "on_the_method": {"known_error": "In our only tests with gaps over 1 eV in r²SCAN, on three oxides and TiCoSb, whose gaps reach 2.2 eV, it fell short of all 14 measured coefficients, typically by a third."}}, "run_times": {"this_property": ["r²SCAN+SOC single point with band energies, 3 runs (22 atoms, 3×3×3 k-mesh): from 24 s (bands at 31 k-points) to 71 s (bands at 112 k-points) on 16 vCPUs (AMD EPYC), summing to 2.0 min.", "BoltzTraP2, band interpolation and Boltzmann transport (22 atoms, 13 bands, 130 irreducible k-points): 4 s on 4 vCPUs (AMD EPYC).", "BoltzTraP2, band interpolation and search for valleys (22 atoms, 13 bands, 130 irreducible k-points): 2 s on 4 vCPUs (AMD EPYC).", "Together these used 33 vCPU-minutes."]}}